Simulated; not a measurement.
{"formula": "Ti3PdC", "space_group": "I4/mcm", "property": "orbital make-up of the electronic states", "method": {"name": "r²SCAN, with Löwdin's projections of the states", "program": "our DFT code", "known_error": "In our tests on 61 crystals, our DFT code and VASP agreed within 0.05 eV on a centre and 1 point on a share nine times in ten, but another choice of orbitals often changes a share by 10 to 60% of itself, and typically moves a centre by 0.1 eV, or by 0.3 for an early metal's d and 0.7 for a metal's p."}, "notes": ["Our DFT code projects the states on free atoms' orbitals, made orthogonal by Löwdin's method, and our own script averages over energy, so counts and shares are approximate.", "A shell's centre is the mean energy of the middle 80% of its filled states, over all its element's atoms, and its marks are the means around their 10% and 90% points. Its count includes its share of the bonds, so a formally empty shell has one too.", "Energies are from the Fermi level, and states are counted down to −12 eV, or −17 for Ti 3d and C 2p. A shell may have gaps between its marks, so its centre is a mean and needn't be a level. Weight in a distant band can pull a mark far out, and the centre too.", "Densities of states are of both spins, and are converged to about 5%, except beside narrow peaks and in dips. Those at the Fermi level are averaged over about 0.1 eV, so beside a steep edge they take in its tail.", "The rest of the states lies in shells that aren't named, such as most elements' outer s, or in no orbital, as between the atoms. Most metals' empty p shells aren't projected on, so their neighbours' counts and shares take in part of that weight."], "structure": {"cell": {"a": 5.815, "c": 8.395}, "sites": [["Ti", "4a", 0, 0, 0.25], ["Ti", "8h", 0.1956, 0.6956, 0], ["Pd", "4b", 0, 0.5, 0.25], ["C", "4c", 0, 0, 0]], "relaxed_in": "r²SCAN", "starting_structure": "a calculated one, made by putting other elements into a structure from the Materials Project or the Crystallography Open Database and relaxing it with the learned potential PET-OMat"}, "values": {"filled_shells": {"Ti 3d": {"electrons_per_atom": 2.8, "centre_eV": -2.13, "lower_mark_eV": -5.3, "upper_mark_eV": -0.4}, "Pd 4d": {"electrons_per_atom": 9.1, "centre_eV": -3.77, "lower_mark_eV": -4.4, "upper_mark_eV": -2.8}, "C 2p": {"electrons_per_atom": 3.5, "centre_eV": -3.6, "lower_mark_eV": -5.2, "upper_mark_eV": -2.1}}, "states_at_the_fermi_level_per_eV_per_atom": 0.42, "mean_states_per_eV_per_atom_in_ranges_from_the_fermi_level": {"−1.5 to 0 eV": 0.73, "−0.3 to 0 eV": 0.46, "0 to 0.3 eV": 0.57, "0 to 1.5 eV": 0.99}, "shares_at_the_fermi_level_percent": {"Ti 3d": 77, "Pd 4d": 6, "C 2p": 3, "the rest": 14}, "states_at_the_fermi_level_per_eV_per_atom_of_its_element": {"Ti 3d": 0.54, "Pd 4d": 0.13, "C 2p": 0.055}}, "ground_state": {"method": "r²SCAN", "program": "our DFT code", "energy_above_hull_meV_per_atom": 11, "magnetic_order": "none"}, "notes_on_the_results": {"notes": ["Within 1.5 eV of the Fermi level the density of states, per eV and atom and averaged over about 0.1 eV, is highest (1.44) at +1.30 eV. Within 1.5 eV of the Fermi level it is lowest (0.40) at the lower end of that range."]}, "run_times": {"this_property": ["Our DFT code, r²SCAN single point with density of states (10 atoms, 9×9×9 k-mesh, 16×16×16 k-mesh for the density of states): 26 s on 16 vCPUs (AMD EPYC)."]}}